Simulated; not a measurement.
{"formula": "RbVP2S7", "space_group": "C2", "property": "effective masses", "method": {"name": "r²SCAN+rVV10 without spin–orbit coupling or phonons, as the bare bands' conductivity masses, averaged over each edge's carriers at 300 K", "program": "The DFT code and BoltzTraP2 26.3.1", "known_error": "We have no test on magnets or on bands as narrow as its electrons' and holes', whose masses depend strongly on the functional, and whose real carriers often hop as small polarons."}, "notes": ["A carrier's mass is the harmonic mean over directions.", "The distance to the next band is the least at one k-point, among the states within 0.1 eV of the edge.", "The moments are held in their order, which a real crystal may have lost at 300 K. Another order, even of nearly the same energy, can halve or double a heavy mass.", "Values are capped at 50 mₑ. A heavier mass is only rough, and the interpolation's noise can make it far too light.", "The remaining notes are on the crystal's structure and ground state.", "Without a U, the gap in r²SCAN+rVV10 of a compound with moments on an open d shell can be several times too narrow.", "r²SCAN+rVV10 can choose the wrong magnetic order, or give one to a crystal that really has none."], "caution": "Some of these results are doubtful; see the notes after them.", "structure": {"cell": {"a": 8.589, "b": 9.572, "c": 6.431, "beta": 97.83}, "sites": [["Rb", "2a", 0, 0, 0], ["V", "2b", 0, 0.3837, 0.5], ["P", "4c", 0.198, 0.7398, 0.5851], ["S", "2b", 0, 0.875, 0.5], ["S", "4c", 0.1322, 0.5672, 0.7286], ["S", "4c", 0.1602, 0.3589, 0.2116], ["S", "4c", 0.1915, 0.221, 0.6732]], "relaxed_in": "r²SCAN+rVV10", "starting_structure": "a calculated one from the Materials Project"}, "values": {"electron_mass_mₑ": 11, "electron_masses_by_direction_mₑ": {"at 2° from a": 4.6, "along b": 21, "at 2° from the normal to the ab plane": "over 50"}, "electron_density_of_states_mass_mₑ": 8.9, "effective_density_of_conduction_states_at_300_K_per_cm3": 6.7e+20, "distance_to_the_next_conduction_band_of_its_spin_eV": 0.94, "hole_mass_mₑ": 6.0, "hole_masses_by_direction_mₑ": {"at 6° from [101]": 4.3, "along b": 6.5, "at 10° from [10−1]": 8.9}, "hole_density_of_states_mass_mₑ": 4.2, "effective_density_of_valence_states_at_300_K_per_cm3": 2.2e+20, "distance_to_the_next_valence_band_of_its_spin_eV": 0.18}, "ground_state": {"method": "r²SCAN+rVV10", "program": "dft", "energy_above_hull_meV_per_atom": 0, "magnetic_order": "antiferromagnetic"}, "notes_on_the_results": {"notes": ["Electrons: 4.59 mₑ at 2° from a, 21.2 along b and 91 at 2° from the normal to the ab plane, with a harmonic mean of 10.9. Their density-of-states mass, with all bands and valleys, is 8.92 mₑ. At the edge's own wavevector, the next band of its spin lies 1.09 eV higher. Among the states within 0.1 eV of the edge, that vertical distance falls to about 0.94 eV.", "The gap of these bands, 0.85 eV, is well under HSE06's, 2.43, but HSE06 can overstate the gaps of such compounds, so either may be the nearer.", "The magnetic cell is twice as large as the crystal's primitive cell. That folds the bands, so the next band can be the same one, brought from another wavevector."]}, "run_times": {"this_property": ["r²SCAN+rVV10 single point with band energies, 4 runs (22 atoms, 80 k-points, spin-polarised): from 33 s (bands at 38 k-points) to 2.2 min (bands at 320 k-points) on 16 vCPUs (AMD EPYC), summing to 6.2 min.", "BoltzTraP2, band interpolation and Boltzmann transport (22 atoms, 6 bands, 201 irreducible k-points): 4 s on 4 vCPUs (AMD EPYC).", "Together these used 99 vCPU-minutes."]}}